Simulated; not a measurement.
{"formula": "Mg3TiPd12", "space_group": "P4/mmm", "property": "Bader charges", "method": {"name": "r²SCAN, with Bader's analysis of the density", "program": "our DFT code", "known_error": "In our tests on over 100 crystals, our DFT code's and VASP's mean charges of an element differed by 0.01 e in the median, and by about 0.3 e at most, in perchlorates, where our DFT code's match a calculation with all the electrons."}, "notes": ["Sites are numbered by element in the order of the structure's list, and are given only where an element's atoms differ by 0.05 e or more.", "A Bader charge is not an oxidation state: in a salt it's usually smaller, and in an alloy it also counts how the atoms share the space.", "Our own script averages the atoms' charges, and gives any maximum of the density on a bond between two like atoms of a non-metal or metalloid to those atoms.", "Electrons between the atoms, as in an electride, count as an atom's unless the density has a maximum there."], "structure": {"cell": {"a": 3.919, "c": 15.714}, "sites": [["Mg", "1a", 0, 0, 0], ["Mg", "2g", 0, 0, 0.2507], ["Ti", "1b", 0, 0, 0.5], ["Pd", "1c", 0.5, 0.5, 0], ["Pd", "1d", 0.5, 0.5, 0.5], ["Pd", "2h", 0.5, 0.5, 0.2525], ["Pd", "4i", 0, 0.5, 0.1258], ["Pd", "4i", 0, 0.5, 0.3796]], "relaxed_in": "r²SCAN", "starting_structure": "a calculated one from the Alexandria database"}, "values": {"mean_charges_e": {"Mg": 1.62, "Ti": 1.6, "Pd": -0.54}, "charges_of_unlike_sites_e": {"Pd1": -0.56, "Pd2": -0.45, "Pd3": -0.58, "Pd4": -0.54, "Pd5": -0.53}, "mean_basin_volumes_Å3": {"Mg": 5.4, "Ti": 9.5, "Pd": 18.0}}, "ground_state": {"method": "r²SCAN", "program": "our DFT code", "energy_above_hull_meV_per_atom": 10, "magnetic_order": "none"}, "run_times": {"this_property": ["Our DFT code, r²SCAN single point with Bader charges (16 atoms, 864 k-points): 23 s on 16 vCPUs (AMD EPYC)."]}}